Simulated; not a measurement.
{"formula": "V5W3O20", "space_group": "P1", "property": "vacancy", "of": {"defect": "O vacancy", "site": ["O", "1a", 0.4067, 0.0088, 0.9874], "charge": 0}, "method": {"name": "r²SCAN+U (U = 1 eV on V and 3 eV on W) supercell, relaxed in a fixed cell", "program": "dft", "known_error": ""}, "notes": ["It is in a ferromagnetic supercell of 112 atoms that repeats every 10.8 Å.", "With a U, the energy of elemental O has a shift that is fitted to measured formation enthalpies.", "In the compound the chemical potential of O is at most its element's, and wherever it is lower, the vacancy costs less by as much.", "Only the neutral defect was calculated, though in a crystal with a gap a charged one may cost less.", "An element's sites are numbered in the order in which the structure lists them.", "The values leave out spin–orbit coupling.", "The remaining notes are on the crystal's structure and ground state.", "r²SCAN+U can choose the wrong magnetic order, or give one to a crystal that really has none.", "A U can give moments to a compound with one d electron that really has none, as it does the metal SrVO₃, and VO₂, whose ions really pair."], "caution": "Some of these results are doubtful; see the notes after them.", "structure": {"cell": {"a": 3.942, "b": 7.429, "c": 12.673, "alpha": 73.14, "beta": 89.31, "gamma": 89.91}, "sites": [["V", "1a", 0, 0, 0], ["V", "1a", 0.0118, 0.5112, 0.9829], ["V", "1a", 0.0206, 0.0081, 0.4862], ["V", "1a", 0.8245, 0.3417, 0.8028], ["V", "1a", 0.8318, 0.8564, 0.2914], ["W", "1a", 0.8414, 0.8564, 0.7863], ["W", "1a", 0.8494, 0.3599, 0.2839], ["W", "1a", 0.9937, 0.5047, 0.5007], ["O", "1a", 0.3986, 0.8546, 0.7892], ["O", "1a", 0.4048, 0.3576, 0.2916], ["O", "1a", 0.4067, 0.0088, 0.9874], ["O", "1a", 0.4238, 0.3529, 0.7936], ["O", "1a", 0.4251, 0.857, 0.29], ["O", "1a", 0.4179, 0.507, 0.9887], ["O", "1a", 0.4264, 0.0067, 0.4909], ["O", "1a", 0.438, 0.5054, 0.4963], ["O", "1a", 0.9097, 0.0988, 0.8083], ["O", "1a", 0.9094, 0.2671, 0.9533], ["O", "1a", 0.915, 0.5886, 0.8207], ["O", "1a", 0.9122, 0.4328, 0.1404], ["O", "1a", 0.9168, 0.7842, 0.9524], ["O", "1a", 0.9157, 0.9225, 0.6413], ["O", "1a", 0.9227, 0.7666, 0.4573], ["O", "1a", 0.9228, 0.2787, 0.4628], ["O", "1a", 0.9239, 0.5837, 0.3253], ["O", "1a", 0.9273, 0.4377, 0.6468], ["O", "1a", 0.9268, 0.9329, 0.1365], ["O", "1a", 0.926, 0.0974, 0.3239]], "relaxed_in": "r²SCAN+U (U = 1 eV on V and 3 eV on W)", "starting_structure": "a calculated one from the Alexandria database"}, "values": {"formation_energy_with_its_atom_put_in_its_element_eV": 0.99, "element_as": "O₂'s fitted energy", "change_of_net_moment_muB": 2.0}, "ground_state": {"method": "r²SCAN+U", "program": "dft", "energy_above_hull_meV_per_atom": 26, "magnetic_order": "ferromagnetic", "kind_of_order_is_decided_in_this_method": false}, "notes_on_the_results": {"notes": ["Those differ slightly, which adds to the error of any difference between the runs, and can by itself fail a check.", "Of the sites that DFT relaxed, the cheapest is O3.", "Relaxing moves the nearest atom, V, by 0.73 Å outwards. The distances that shorten by 0.4 Å or more, to under 3.6 Å, are 1 O–V from 2.35 to 1.64 Å and 1 O–V from 2.35 to 1.92 Å.", "The crystal's gap in r²SCAN+U is 0.65 eV, and the vacancy leaves no level deep in it, and no free electrons or holes. Its filled levels lie in the valence band or near it, so any electrons that it frees lie that low, which doesn't rule out a deep donor.", "Taken as a simple anion's, the vacancy frees two electrons. A U can hold them on single atoms, so relaxations were started with them on chosen atoms, and with none chosen. In the lowest, they go mainly to 1 V at 3.7 Å and 1 V at 5.5 Å from the empty site. The moment within those atoms' spheres is 0.7 μB, against 0.0 to 0.1 in the crystal. Every start ended in that state. Other placements may be lower.", "A learned potential (PET-OMat) gave DFT its first guesses, and found no other low minimum by pushing the atoms around this vacancy. Also relaxed: O6, 0.46 eV higher (its largest move is V's 0.83 Å and its shortest new contact is O–V at 1.63 Å); O5, 0.47 eV higher (its largest move is V's 0.81 Å and its shortest new contact is O–V at 1.62 Å); O4, 0.52 eV higher (its largest move is V's 0.82 Å and its shortest new contact is O–V at 1.64 Å); O7, 0.63 eV higher; O14, whose vacancy moves to a neighbouring O7 site, 0.68 eV higher. O10, O13, O19, O12, O9, O18 and O11 don't count, since on relaxing a neighbour moves into the vacancy. Further sites were relaxed only with that potential, which puts O1, O8, O2 and 4 more higher, though it can misrank them.", "The remaining notes are on the crystal's structure and ground state.", "The magnetic order is undecided, since the lowest states are too close to rank with confidence.", "The gap depends on the order: in r²SCAN+U and on the same k-points, another state, with opposed spins and no net moment, has a gap that is 0.13 eV wider."]}, "run_times": {"this_property": ["The learned potential PET-OMat, relaxations of a supercell with a vacancy (111 atoms, 20 defect positions): 24 min on 16 vCPUs (AMD EPYC).", "r²SCAN+U single point, 9 runs (111 atoms, 8 k-points, spin-polarised): 8.8 to 24 min each on 16 vCPUs (AMD EPYC), summing to 2.2 h.", "r²SCAN+U single point, 2 runs (111 atoms, 8 k-points, spin-polarised): 25 to 35 min each on 32 vCPUs (Intel Xeon).", "r²SCAN+U relaxation in a fixed cell, 41 runs (8 k-points, spin-polarised): from 3.8 min (111 atoms, 7 steps) to 14 min (111 atoms, 11 steps) on 16 vCPUs, summing to 5.5 h.", "r²SCAN+U single point, 6 runs (spin-polarised): from 21 s (28 atoms, 32 k-points) to 9.7 min (111 atoms, 8 k-points) on 16 vCPUs (AMD EPYC), summing to 30 min.", "r²SCAN+U single point, with its SCF unconverged, 2 runs (111 atoms, 8 k-points, spin-polarised): 24 min each on 16 vCPUs (AMD EPYC).", "r²SCAN+U relaxation in a fixed cell, 3 runs (111 atoms, 8 k-points, spin-polarised): from 42 min (8 steps) to 53 min (10 steps) on 16 vCPUs (AMD EPYC), summing to 2.4 h.", "Together these used 219 vCPU-hours.", "Its runs, timed or not, include those on the perfect crystal, but not any shared ones behind its element's energy."]}}